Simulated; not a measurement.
{"formula": "Cu2TiTe3", "space_group": "C2/m", "property": "orbital make-up of the electronic states", "method": {"name": "r²SCAN, with Löwdin's projections of the states", "program": "our DFT code", "known_error": "In our tests on 61 crystals, our DFT code and VASP agreed within 0.05 eV on a centre and 1 point on a share nine times in ten, but another choice of orbitals often changes a share by 10 to 60% of itself, and typically moves a centre by 0.1 eV, or by 0.3 for an early metal's d and 0.7 for a metal's p."}, "notes": ["Our DFT code projects the states on free atoms' orbitals, made orthogonal by Löwdin's method, and our own script averages over energy, so counts and shares are approximate.", "A shell's centre is the mean energy of the middle 80% of its filled states, over all its element's atoms, and its marks are the means around their 10% and 90% points. Its count includes its share of the bonds, so a formally empty shell has one too.", "Energies are from the Fermi level, and states are counted down to −12 eV, or −17 for Ti 3d, Te 5s and Te 5p. A shell may have gaps between its marks, so its centre is a mean and needn't be a level. Weight in a distant band can pull a mark far out, and the centre too.", "Densities of states are of both spins, and are converged to about 5%, except beside narrow peaks and in dips. Those at the Fermi level are averaged over about 0.1 eV, so beside a steep edge they take in its tail.", "The rest of the states lies in shells that aren't named, such as most elements' outer s, or in no orbital, as between the atoms. Most metals' empty p shells aren't projected on, so their neighbours' counts and shares take in part of that weight.", "These states are calculated without spin–orbit coupling, which would split Te 5p.", "The remaining notes are on the crystal's structure and ground state.", "r²SCAN puts Cu's and Ag's filled d levels too high, so such a compound's gap is typically 0.6 to 1.1 eV too narrow, and can close."], "values": {"filled_shells": {"Cu 3d": {"electrons_per_atom": 9.8, "centre_eV": -3.05, "lower_mark_eV": -4.2, "upper_mark_eV": -1.7}, "Ti 3d": {"electrons_per_atom": 2.8, "centre_eV": -2.31, "lower_mark_eV": -5.7, "upper_mark_eV": -0.8}, "Te 5s": {"electrons_per_atom": 1.8, "centre_eV": -11.74, "lower_mark_eV": -12.5, "upper_mark_eV": -8.0}, "Te 5p": {"electrons_per_atom": 4.5, "centre_eV": -3.3, "lower_mark_eV": -5.4, "upper_mark_eV": -1.1}}, "states_at_the_fermi_level_per_eV_per_atom": 0.034, "mean_states_per_eV_per_atom_in_ranges_from_the_fermi_level": {"−1.5 to 0 eV": 0.52, "−0.3 to 0 eV": 0.067, "0 to 0.3 eV": 0.11, "0 to 1.5 eV": 0.74}, "shares_at_the_fermi_level_percent": {"Ti 3d": 66, "Te 5p": 20, "Cu 3d": 6, "Te 5s": 1, "the rest": 6}, "states_at_the_fermi_level_per_eV_per_atom_of_its_element": {"Cu 3d": 0.007, "Ti 3d": 0.14, "Te 5s": 0.001, "Te 5p": 0.014}}, "structure": {"cell": {"a": 19.987, "b": 4.003, "c": 7.179, "beta": 97.69}, "sites": [["Cu", "4i", 0.0456, 0, 0.1521], ["Cu", "4i", 0.2852, 0, 0.575], ["Ti", "4i", 0.3537, 0, 0.9393], ["Te", "4i", 0.0859, 0, 0.8317], ["Te", "4i", 0.2481, 0, 0.2117], ["Te", "4i", 0.4158, 0, 0.6369]], "relaxed_in": "r²SCAN", "starting_structure": "a measured one from the Crystallography Open Database"}, "ground_state": {"method": "r²SCAN", "program": "our DFT code", "energy_above_hull_meV_per_atom": 0, "magnetic_order": "none"}, "notes_on_the_results": {"notes": ["Within 1.5 eV of the Fermi level the density of states, per eV and atom and averaged over about 0.1 eV, is highest (1.12) at +0.75 eV. Within 1.5 eV of the Fermi level it is lowest (0.027) at −0.05 eV.", "The remaining notes are on the crystal's structure and ground state.", "Spin–orbit coupling takes the ground state's density of states at the Fermi level from 0.03 to 0.06 per eV per atom."]}, "run_times": {"this_property": ["Our DFT code, r²SCAN single point with density of states (12 atoms, 405 k-points, 2,601-point k-mesh for the density of states): 2.0 min on 16 vCPUs (AMD EPYC)."]}}